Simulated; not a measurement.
{"formula": "BaAgAu2Sn", "space_group": "I-4m2", "property": "optical response and colour of a metal", "method": {"name": "r²SCAN", "program": "dft", "known_error": "In our tests on 21 metals, its reflectance near 633 nm missed the measured one by 4 percentage points in the median, but by 19 to 28 in copper, TiN and AuAl₂, and in an earlier test by 38 in VN."}, "notes": ["The spectrum is that of independent particles, without local fields or spin–orbit coupling. The free electrons' damping isn't calculated, but taken as 0.1 eV. The transitions between bands are smeared by 0.1 eV, and their lifetimes, which would smooth peaks and dips, are left out.", "A reflectance is a flat surface's at normal incidence, and the colour is that of its mirror reflection in daylight. They and ε are means over polarisations. The film is free-standing and has that mean ε, and the sunlight is AM1.5G. The sphere is far smaller than the wavelength, and a value for a range is a mean over photon energy.", "r²SCAN puts the filled d bands of Ag and Au too high, so any transitions from them begin too low, in a true metal by some tenths of an eV.", "The lowest plasmon is taken as the first energy at which ε₁ rises through zero with an ε₂ under 2, or under 5 if that zero is sharp."], "structure": {"cell": {"a": 4.561, "c": 12.153}, "sites": [["Ba", "2a", 0, 0, 0], ["Ag", "2c", 0, 0.5, 0.25], ["Au", "4e", 0, 0, 0.3864], ["Sn", "2d", 0, 0.5, 0.75]], "relaxed_in": "r²SCAN", "starting_structure": "a calculated one from the Alexandria database"}, "values": {"unscreened_plasma_energy_of_free_electrons_eV": 4.53, "least_unscreened_plasma_energy_over_polarisations_eV": 3.35, "polarisation_of_plasmon_and_onset": "across c", "lowest_plasmon_eV": null, "interband_onset_eV": null, "reflectance_percent": {"450 nm": 49, "550 nm": 63, "633 nm": 64, "650 nm": 63}, "permittivity_at_633_nm": {"ε1": -9.7, "ε2": 17}, "interband_ε2": {"0.5 eV": 45, "0.75 eV": 30, "1 eV": 32, "1.25 eV": 23, "1.5 eV": 19, "2 eV": 16, "3 eV": 6.5, "5 eV": 5.4}, "plasmonic_quality_−ε1/ε2_at_633_nm": 0.56, "colour_CIELAB": {"L*": 83, "a*": -2, "b*": 12, "C*": 12}, "sunlight_absorbed_by_an_opaque_piece_percent": 38, "daylight_through_a_10_nm_film_percent": 34, "width_of_hyperbolic_range_eV": 0.0, "absorption_of_a_small_sphere_in_water_um2_per_um3": {"400 to 700 nm": 27, "700 to 1350 nm": 6.1}, "mean_interband_ε2_from_800_to_2500_nm": 28}, "ground_state": {"method": "r²SCAN", "program": "dft", "energy_above_hull_meV_per_atom": 42, "magnetic_order": "none"}, "notes_on_the_results": {"notes": ["The free electrons' plasma energy is 4.53 eV (5.0 across c and 3.3 along c). The plasmon is given for light polarised across c, where the crystal conducts best. That polarisation's ε₁ first rises through zero at 3.66 eV, but with an ε₂ of 5.5 that is too damped to count as a plasmon. That polarisation has no plasmon up to 20 eV. By axis, the lowest plasmons are: none under 8 eV (a zero at 3.66 eV is too damped) across c and 7.23 eV (a zero at 0.64 eV is too damped) along c.", "For light polarised across c, the ε₂ of the transitions between bands is already over 1 at 0.3 eV, the lowest energy that is looked at, so no onset is given.", "At 633 nm, by axis, ε is −7.0 + 16i across c and −15 + 21i along c. Depending on the polarisation, it reflects 60% across c and 71% along c, a contrast of 10 points by the unrounded values.", "The absorption of a small sphere of it in water has no strong, clear peak between 0.5 and 5 eV, but rises to 75 μm² per μm³ by 5 eV. The sphere's plasmon needs ε₁ near −3.5 and a small ε₂.", "From 2.98 eV to 3.53 eV, ε₁ is negative for one polarisation and positive for another, and that is the widest of several such stretches. But to count as hyperbolic it has to be larger in size than ε₂ in both, and no such range is 0.05 eV wide. Within that stretch it comes nearest at 3.20 eV, where ε is −2.5 + 5.4i across c and 1.7 + 7.2i along c."]}, "run_times": {"this_property": ["r²SCAN single point with independent-particle optics (5 atoms, 512 k-points, 83 bands, k·p interpolation between the k-points): 62 s on 4 vCPUs (AMD EPYC)."]}}